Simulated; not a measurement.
{"material": "amorphous ErYO₃ on GaN", "family": "amorphous insulators on GaN and silicon carbide", "design": {"channel": "GaN", "host": "Y", "guest": "Er", "share": 0.5, "nitrogen": 0}, "what": "one cell of amorphous ErYO₃", "formula": "Er20Y20O60", "method": "Quenched from the melt with the learned potential PET-MAD, which also gave the vibrations, and relaxed with its cell in r²SCAN (our DFT code). The gap with vibrations is from one snapshot, so its difference from the gap at rest is noisy. A gap is at Γ. It passes over one filled level for every 20 anions, and up to as many empty ones that are spread over fewer than ten atoms. The optical permittivity is from r²SCAN in VASP.", "check_against_measurements": {"summary": "Barriers for holes were compared with 18 photoemission values from three groups, mostly of simple oxides on GaN. A change of insulator within one group's values was 0.63 eV off, against 1.03 eV for predicting no change, but among the metal oxides alone it was hardly better than predicting no change. Barriers for electrons failed the same check (1.6 eV off, no better than no change), and oxynitrides, the interface's own dipole and the other properties are unchecked.", "properties": {"barrier for holes": {"bar": "missed, with an error in a change of 0.63 eV, where 0.5 was allowed and predicting no change gives 1.03", "least_change_taken_as_resolved": "0.65 eV"}}, "failed": {"barrier for electrons": "an error in a change of 1.63 eV, against a bar of 0.50 and 1.60 for predicting no change"}}, "known_limit": "Against 12 measured cases on GaN and SiC, ten of this method's conduction edges were within about 0.8 eV, as often high as low. MgO's was about 3 eV too low, and that of an oxide of Al and Ti 1.5 eV too high. So a change in the barrier for electrons between insulators was no better than predicting none. Where our DFT code holds a lanthanide's 4f shell in the core, it uses pslibrary's PAW files with an added f projector. That projector was set by agreement with VASP, so a repeat in VASP isn't wholly independent.", "caveats": ["The learned potential treated Er as Y. DFT has Er with its 4f shell in the core, so the edges leave out any 4f levels.", "By our own rule, a cell is partly crystallised if its cations' strongest Bragg peak is over half a perfect crystal's. Glassy ones have 0.15 to 0.4 of it, and some lie between.", "The hybrid's gaps of these glasses can miss those of real films by about 2 eV either way. Silica's is 9.9 eV against a measured 8.9 (Afanas'ev and Stesmans, 2000), and MgO's barriers on GaN are 2.3 eV for holes and 0.1 for electrons, against a measured 1.2 and 2.8 (Supardan and colleagues, 2019)."], "quench_ps": 13.8, "partly_crystallised": false, "density_g_cm3": 6.961, "optical_permittivity_zz": 3.846, "gap_ev": {"r2scan": 4.189, "hse06": 5.163, "dielectric_dependent_pbe0": 5.983, "dielectric_dependent_pbe0_with_vibrations": 5.782}, "cations": {"Er": {"anions_around": 6.1, "median_bond_angstrom": 2.255}, "Y": {"anions_around": 6.1, "median_bond_angstrom": 2.28}}, "largest_force_left_ev_angstrom": 0.013, "structure_from_learned_potential": {"lattice_angstrom": [[11.543, 0.0, 0.0], [0.0, 11.543, 0.0], [0.0, 0.0, 11.543]], "sites_fractional": [["O", 0.306, 0.8255, 0.6837], ["Er", 0.9166, 0.858, 0.1415], ["Er", 0.303, 0.4598, 0.5565], ["Er", 0.2164, 0.5808, 0.9956], ["O", 0.2487, 0.4452, 0.3647], ["O", 0.7552, 0.2193, 0.8625], ["O", 0.0192, 0.5001, 0.3268], ["Er", 0.0867, 0.3359, 0.4277], ["Er", 0.7279, 0.5916, 0.107], ["Y", 0.7365, 0.6154, 0.662], ["O", 0.1312, 0.2552, 0.2659], ["O", 0.5505, 0.5313, 0.1843], ["Er", 0.3557, 0.108, 0.9253], ["Y", 0.0029, 0.4452, 0.6912], ["O", 0.5175, 0.7364, 0.3235], ["O", 0.8442, 0.7287, 0.0228], ["O", 0.602, 0.7003, 0.01], ["O", 0.6847, 0.9691, 0.7135], ["Er", 0.5303, 0.3411, 0.668], ["O", 0.8183, 0.7537, 0.5301], ["Y", 0.4327, 0.9511, 0.336], ["Er", 0.215, 0.8386, 0.1224], ["O", 0.606, 0.6345, 0.5267], ["O", 0.0186, 0.9813, 0.0289], ["O", 0.3664, 0.4352, 0.0166], ["Y", 0.3866, 0.827, 0.8519], ["O", 0.3719, 0.6773, 0.9561], ["Y", 0.9597, 0.3724, 0.1818], ["O", 0.3092, 0.6513, 0.4995], ["Er", 0.6886, 0.8054, 0.3888], ["O", 0.1111, 0.5166, 0.8485], ["O", 0.2123, 0.2838, 0.5791], ["Y", 0.6178, 0.0987, 0.8383], ["O", 0.473, 0.3978, 0.4939], ["O", 0.2364, 0.9687, 0.2733], ["O", 0.7868, 0.9927, 0.4847], ["O", 0.0344, 0.7954, 0.7413], ["Er", 0.6129, 0.0234, 0.1159], ["O", 0.0753, 0.75, 0.4629], ["O", 0.198, 0.1082, 0.7921], ["O", 0.1165, 0.5305, 0.5696], ["Y", 0.796, 0.3326, 0.4821], ["Y", 0.1252, 0.3234, 0.9392], ["O", 0.6505, 0.2304, 0.5559], ["Y", 0.8117, 0.089, 0.3067], ["O", 0.9026, 0.2662, 0.3419], ["Er", 0.2699, 0.3603, 0.1923], ["O", 0.399, 0.47, 0.7248], ["O", 0.4561, 0.1673, 0.743], ["Er", 0.1012, 0.934, 0.8605], ["O", 0.7564, 0.9025, 0.2342], ["O", 0.6677, 0.3671, 0.3461], ["Y", 0.0366, 0.1578, 0.6823], ["O", 0.1147, 0.7499, 0.9769], ["O", 0.9473, 0.0262, 0.7815], ["O", 0.2435, 0.2047, 0.042], ["O", 0.1237, 0.4414, 0.0916], ["O", 0.5365, 0.7194, 0.7644], ["O", 0.4328, 0.2816, 0.2298], ["Er", 0.46, 0.7373, 0.58], ["O", 0.1268, 0.0377, 0.5481], ["O", 0.2669, 0.9415, 0.961], ["O", 0.6321, 0.4615, 0.9754], ["O", 0.0013, 0.2315, 0.0542], ["O", 0.2755, 0.6667, 0.1793], ["Er", 0.8721, 0.1148, 0.9686], ["Y", 0.0921, 0.9293, 0.3908], ["Y", 0.1143, 0.1092, 0.154], ["Y", 0.161, 0.7143, 0.6234], ["O", 0.9814, 0.0164, 0.2695], ["Er", 0.5257, 0.3521, 0.084], ["Y", 0.5804, 0.5342, 0.369], ["O", 0.0655, 0.786, 0.2368], ["Er", 0.8565, 0.8954, 0.6574], ["O", 0.855, 0.4607, 0.0558], ["Er", 0.6722, 0.8228, 0.8876], ["O", 0.4515, 0.9019, 0.155], ["O", 0.8481, 0.5037, 0.5473], ["Er", 0.9128, 0.6272, 0.4225], ["Y", 0.523, 0.2447, 0.3832], ["O", 0.5249, 0.169, 0.0054], ["Er", 0.2956, 0.1185, 0.6134], ["O", 0.6482, 0.4606, 0.7452], ["O", 0.5072, 0.9552, 0.8992], ["O", 0.7603, 0.6363, 0.3041], ["O", 0.7319, 0.9822, 0.9676], ["O", 0.8037, 0.7571, 0.776], ["O", 0.5336, 0.8854, 0.4935], ["Y", 0.6183, 0.0415, 0.5525], ["O", 0.9638, 0.2927, 0.5729], ["O", 0.9949, 0.2943, 0.8114], ["O", 0.4242, 0.1003, 0.4787], ["Y", 0.7826, 0.4, 0.8847], ["Y", 0.1816, 0.6224, 0.3413], ["Er", 0.4674, 0.7032, 0.1449], ["O", 0.5921, 0.0673, 0.3134], ["Y", 0.4997, 0.5544, 0.8698], ["O", 0.7679, 0.1411, 0.133], ["O", 0.8725, 0.535, 0.7871], ["Y", 0.958, 0.6759, 0.8797]]}, "structure_after_r2scan": {"lattice_angstrom": [[11.234, -0.606, 0.02], [-0.606, 11.338, 0.847], [0.02, 0.847, 11.49]], "sites_fractional": [["O", 0.3274, 0.8537, 0.6624], ["Er", 0.905, 0.8776, 0.1274], ["Er", 0.2784, 0.421, 0.5772], ["Er", 0.2058, 0.6159, 0.0126], ["O", 0.2251, 0.4693, 0.3903], ["O", 0.809, 0.243, 0.8203], ["O", 0.9683, 0.4969, 0.3713], ["Er", 0.0693, 0.3306, 0.4132], ["Er", 0.7145, 0.5567, 0.1491], ["Y", 0.7151, 0.5927, 0.698], ["O", 0.131, 0.2805, 0.2564], ["O", 0.4562, 0.5403, 0.2344], ["Er", 0.3641, 0.1285, 0.8578], ["Y", 0.9389, 0.3946, 0.7049], ["O", 0.5144, 0.7592, 0.3233], ["O", 0.8392, 0.7359, 0.0297], ["O", 0.6045, 0.6701, 0.0352], ["O", 0.716, 0.9588, 0.7028], ["Er", 0.5311, 0.3191, 0.6747], ["O", 0.8695, 0.8155, 0.4886], ["Y", 0.4332, 0.9701, 0.3196], ["Er", 0.2306, 0.8853, 0.1063], ["O", 0.6259, 0.6696, 0.5373], ["O", 0.0662, 0.9961, 0.0297], ["O", 0.3257, 0.4497, 0.0166], ["Y", 0.42, 0.847, 0.8379], ["O", 0.3808, 0.6956, 0.9641], ["Y", 0.9742, 0.3638, 0.1441], ["O", 0.3332, 0.606, 0.6012], ["Er", 0.6897, 0.8378, 0.3933], ["O", 0.1147, 0.5365, 0.8742], ["O", 0.1982, 0.2379, 0.5351], ["Y", 0.682, 0.0858, 0.8206], ["O", 0.464, 0.403, 0.5104], ["O", 0.232, 0.9697, 0.2769], ["O", 0.7451, 0.0258, 0.4322], ["O", 0.0447, 0.7789, 0.748], ["Er", 0.6136, 0.0143, 0.0826], ["O", 0.0954, 0.7157, 0.4741], ["O", 0.2199, 0.0717, 0.7443], ["O", 0.1124, 0.4792, 0.6371], ["Y", 0.7971, 0.3585, 0.4449], ["Y", 0.1988, 0.3572, 0.8935], ["O", 0.6404, 0.2484, 0.5352], ["Y", 0.8125, 0.1112, 0.2639], ["O", 0.8929, 0.2776, 0.3158], ["Er", 0.2891, 0.4262, 0.2187], ["O", 0.3495, 0.3178, 0.7554], ["O", 0.5063, 0.118, 0.725], ["Er", 0.1108, 0.9178, 0.8565], ["O", 0.7371, 0.9291, 0.2112], ["O", 0.6564, 0.4194, 0.3197], ["Y", 0.0552, 0.1523, 0.6602], ["O", 0.1012, 0.7627, 0.9937], ["O", 0.9603, 0.0094, 0.7856], ["O", 0.304, 0.1913, 0.0125], ["O", 0.1195, 0.5092, 0.1615], ["O", 0.5472, 0.7099, 0.78], ["O", 0.3733, 0.2657, 0.2443], ["Er", 0.4717, 0.7407, 0.6029], ["O", 0.0794, 0.9909, 0.5506], ["O", 0.2977, 0.9416, 0.9277], ["O", 0.5957, 0.4202, 0.0489], ["O", 0.071, 0.2641, 0.0304], ["O", 0.268, 0.7106, 0.178], ["Er", 0.9429, 0.1428, 0.9416], ["Y", 0.052, 0.9032, 0.3896], ["Y", 0.1596, 0.1392, 0.1635], ["Y", 0.1616, 0.6691, 0.6509], ["O", 0.9804, 0.0311, 0.2477], ["Er", 0.4737, 0.2571, 0.0898], ["Y", 0.5593, 0.57, 0.3904], ["O", 0.0012, 0.7706, 0.2625], ["Er", 0.8963, 0.8842, 0.6597], ["O", 0.8505, 0.4851, 0.0555], ["Er", 0.709, 0.8094, 0.9074], ["O", 0.4341, 0.922, 0.1391], ["O", 0.8106, 0.5009, 0.5681], ["Er", 0.8884, 0.6455, 0.4266], ["Y", 0.5037, 0.2774, 0.3823], ["O", 0.5702, 0.176, 0.9565], ["Er", 0.2724, 0.0385, 0.5776], ["O", 0.5968, 0.4447, 0.7925], ["O", 0.567, 0.9268, 0.9254], ["O", 0.7384, 0.6601, 0.3097], ["O", 0.7876, 0.991, 0.9728], ["O", 0.8097, 0.7351, 0.7818], ["O", 0.5314, 0.8963, 0.481], ["Y", 0.6117, 0.0491, 0.5566], ["O", 0.9381, 0.276, 0.5635], ["O", 0.0554, 0.2604, 0.8005], ["O", 0.4282, 0.0963, 0.4621], ["Y", 0.7385, 0.3568, 0.945], ["Y", 0.1308, 0.625, 0.3112], ["Er", 0.4614, 0.7251, 0.151], ["O", 0.5643, 0.1236, 0.2217], ["Y", 0.495, 0.5503, 0.9299], ["O", 0.828, 0.2188, 0.0746], ["O", 0.8474, 0.4983, 0.8162], ["Y", 0.9426, 0.6413, 0.9069]]}, "run_times": ["r²SCAN and HSE06 on the channel's crystal in our DFT code (4 atoms): 11 s on 16 vCPUs (Intel Xeon).", "melt, quench and vibrations of the glass with PET-MAD, 6 runs (100 atoms): 722 to 1,623 s each on 4 vCPUs (Intel Xeon).", "r²SCAN relaxation of the glass in our DFT code, 6 runs (100 atoms): 269 to 690 s each on 16 vCPUs (Intel Xeon).", "levels of the glass in our DFT code, once with HSE06 and twice with dielectric-dependent PBE0, 6 runs (100 atoms): 216 to 736 s each on 16 vCPUs (AMD EPYC, Intel Xeon).", "melt and quench of the insulator on the channel with PET-MAD, 10 runs (282 atoms): 687 to 2,097 s each on 16 vCPUs (AMD EPYC, Intel Xeon).", "r²SCAN relaxation of the stack in our DFT code, 10 runs (372 atoms): 693 to 1,261 s each on 16 vCPUs (Intel Xeon)."]}